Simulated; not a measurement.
{"subject": "A step of wet etching: the Si–N bond of SiH(NH₂)₂–NHSiH₃, attacked in water by H₃O⁺ (hydrolysis), with 3 further water molecules", "context": "The cluster is a free molecule that stands for one site of hydrogen-rich nitride or polysilazane, with no lattice to hold it. The etchant is met in acid baths. Clusters and etchants are crossed systematically, so this needn't be a workable etch, and one step's rate isn't a film's etch rate.", "cluster_smiles": "N[SiH:1](N)[NH:2][SiH3]", "etchant_smiles": "[OH3+:3]", "numbered_atoms": "1 is the centre, 2 leaves it, and 3 or an atom like it attacks. Protons on N, O, S and halogens are free to move, so the names are of the starting forms.", "total_charge": 1, "method": {"search": "A learned potential (OrbMol-v2), with a correction for the solvent that we fitted to DFT, searched at random for the complexes, intermediates and saddles, with protons passing directly or by way of the other molecules. It kept only paths on which the named etchant breaks the named bond, though a water may bind the centre too, and which leave the cluster's other bonds whole. So an attack by another of the molecules, on another bond or on a capping group may be faster. Most of that search ran on a quicker network that we taught to copy the potential, which then refined the lowest. All structures are closed shells, so no path by way of radicals, or of the solid's own electrons and holes, was searched.", "structures_and_vibrations": "B3LYP-D4 in PySCF, in a C-PCM continuum of water with SMD's radii (but at least 2 Å for metals), then converged the lowest candidates, followed each saddle downhill to both its ends by relaxations in short steps, and gave the vibrations, by differences of its forces. Its basis is def2-SVP on H to F, and def2-TZVP on heavier atoms without the main groups' f functions, with diffuse functions on N, chalcogens and halogens. Every structure, vibration and energy here is from DFT or beyond. ", "energies": "Final energies are single points by PySCF, in the def2-TZVPD basis with density fitting, in SMD's continuum of water at 25 °C, with SMD18's radii for Br and I and at least 2 Å for each metal. Elements past Kr have def2's scalar-relativistic core potentials, and there is no other relativity, no spin–orbit coupling and no counterpoise correction. The second continuum is C-PCM, with 1.2 times the van der Waals radii (1.32 Å for H, and at least 2.4 Å for metals) and no surface tensions. The values in a vacuum are on the same structures. There most ions with two or more negative charges don't bind their last electrons, which only the basis holds in. CCSD(T) is a composite estimate of its basis limit in a vacuum, with ωB97M-V's solvation energy added: Hartree–Fock in quadruple zeta, MP2's correlation extrapolated from triple and quadruple zeta (both by PySCF), and Psi4's DLPNO-CCSD(T) less its local MP2 in triple zeta, with its normal cut-offs, but for a tight one on pairs and looser ones on triples. The bases are jun-cc-pV(n+d)Z for H, B to F and Al to Cl, cc-pwCVnZ for the d block, and aug-cc-pwCVnZ less its highest diffuse shell for the heavier p block, with core potentials from Cu on. The d block's outer cores and the heavier p block's d shells are correlated, and other cores are frozen. On 14 small reactions of ours, the local approximation was 0.014 eV (0.6% of their mean size) from canonical CCSD(T) on average, and at most 0.04 eV (3%), and bound every complex a little too weakly.", "charges_and_bond_orders": "Charges, Wiberg's bond orders (both in intrinsic atomic orbitals) and frontier levels are ωB97M-V's in SMD. Atoms are numbered by their lines in that point's own structure, and angles are in degrees.", "free_energies": "A free energy adds to each method's energy the zero-point and thermal terms of a rigid rotor and harmonic oscillator, with Grimme's free-rotor entropy for soft modes, at 1 mol/L. Each state is the lowest arrangement that was found for it, with no symmetry number or entropy of conformers, so values are for one bond. Changes of conformer and of hydrogen bonds, the moves of protons away from an intermediate's centre or within the reactants' and products' complexes, and a metal's uptake of water are all taken to be fast.", "barriers_and_rates": "The barrier is the largest rise in free energy along the path, from the separate reactants, their complex, or any intermediate that is reached before that rise's top. B3LYP-D4, with estimated thermal terms, judges which minima off the path are so reached. But where such a minimum seemed deep enough to raise the barrier, and its way in lay within about 30 kJ/mol of that top, ωB97M-V at 25 °C settles it for all methods. Every method's barrier is along the path that is lowest by ωB97M-V, which needn't be its own lowest. Rates are Eyring's, with no tunnelling or recrossing. The continuum is that of pure water at 25 °C at every temperature, which is a rough stand-in for a hot or concentrated bath, and its own entropy is counted in the energy. Bringing molecules together costs a gas's entropy here, so a barrier from the separate reactants probably grows too fast with temperature, by roughly 15 kJ/mol in 100 K, and these rates give no reliable activation energy."}, "known_errors": "These calculations missed their check against measurements, in every method. On 31 measured rates of molecules in water, ωB97M-V's barriers are 13 kJ/mol (17%) off on average, which is over a hundredfold in rate. It orders 49 of 53 clearly different pairs of molecules' rates rightly, but its differences are about as far off as the measured ones are large. Against 19 etch rates of Si, Ge and their compounds, each taken as one site's barrier, it's 27 kJ/mol (30%) off, and orders only 16 of 21 clear pairs rightly, so it doesn't predict selectivities. Its 22 activation energies are 30 kJ/mol (51%) too low on average. No molecule tested an oxidation, fluoride's attack on Si, or any bond of Si or Ge but Si–O, and nothing tested HfO₂, ZrO₂, a low-k film or any III–V compound but AlN. For Si–N bonds, ωB97M-V's barriers are 38 kJ/mol (40%) too low on average against six etch rates of silicon nitride, and they wrongly make it faster than silica in dilute HF. Water's own path also runs in such a bath, so a barrier above water's doesn't mean that this etchant slows the step. In our own tests, three new searches in place of the one, with an earlier and less thorough way of following them up, moved 102 barriers by 4 kJ/mol (6%) on average, 13 of them by over 10, and by at most 26. Converging and vibrating the structures again in a triple-zeta basis on every atom moved 21 smaller cases' barriers by 1.2 kJ/mol (1.4%) on average, and by at most 4. The forces leave out the grid's response. Adding it, on a finer grid, moved 34 structures' free energies by 0.3 kJ/mol on average (0.4% of a typical barrier), and by at most 3.", "separate_reactants": {"about": "The zero of every level is the cluster alone at 1 mol/L, and the etchant together with its waters at 1 mol/L, each in the continuum.", "cluster": {"centre": "Si2", "centre's_charge": 1.52, "centre's_neighbours": [{"atoms": "Si2–N4", "group": "NH(Si), which leaves", "length_ang": 1.731, "bond_order": 0.76, "charge": -1.2, "hydrogen_bonds_accepted": 0}, {"atoms": "Si2–N1", "group": "NH₂", "length_ang": 1.716, "bond_order": 0.82, "charge": -1.05, "hydrogen_bonds_accepted": 0, "angle_from_the_leaving_atom": 104}, {"atoms": "Si2–N3", "group": "NH₂", "length_ang": 1.718, "bond_order": 0.83, "charge": -1.05, "hydrogen_bonds_accepted": 0, "angle_from_the_leaving_atom": 120}, {"atoms": "Si2–H8", "group": "H", "length_ang": 1.487, "bond_order": 0.84, "charge": -0.22, "angle_from_the_leaving_atom": 106}], "highest_filled_eV": -9.382, "lowest_empty_eV": 0.957}, "etchant_with_its_waters": {"molecules": "H₃O⁺ + 3 H₂O", "highest_filled_eV": -12.24, "imaginary_modes_counted_as_real_per_cm": ["30i"]}}, "mechanism": "associative: the centre takes a new group, and the bond breaks afterwards", "lowest_path_found": [{"point": "the reactants' complex", "molecules": "Si₂H₁₀N₃⁺ + 4 H₂O", "free_energy_at_25_C_kJ_per_mol": {"ωB97M-V": -12.5, "PBE0-D3(BJ)": -20.8, "r²SCAN-D4": -15.4, "LC-ωPBE-D3(BJ)": -15.4, "CCSD(T)": -12.4, "ωB97M-V in C-PCM": -15.8}, "energy_without_thermal_terms_by_ωB97M-V_kJ_per_mol": -83.1, "centre": "Si2", "centre's_charge": 1.55, "centre's_neighbours": [{"atoms": "Si2–N4", "group": "NH(Si), which leaves", "length_ang": 1.697, "bond_order": 0.88, "charge": -1.18, "hydrogen_bonds_accepted": 0}, {"atoms": "Si2–N1", "group": "NH₃", "length_ang": 1.83, "bond_order": 0.58, "charge": -0.81, "hydrogen_bonds_accepted": 0, "angle_from_the_leaving_atom": 112}, {"atoms": "Si2–N3", "group": "NH₂", "length_ang": 1.716, "bond_order": 0.83, "charge": -1.01, "hydrogen_bonds_accepted": 1, "angle_from_the_leaving_atom": 110}, {"atoms": "Si2–H12", "group": "H", "length_ang": 1.474, "bond_order": 0.88, "charge": -0.17, "angle_from_the_leaving_atom": 110}]}, {"point": "saddle 1", "what": "Between the two ends of its descents, Si2–O8 forms.", "unstable_mode_per_cm": "40i", "that_mode_mostly_changes": ["Si2–O8"], "free_energy_at_25_C_kJ_per_mol": {"ωB97M-V": -1.7, "PBE0-D3(BJ)": -0.6, "r²SCAN-D4": -0.9, "LC-ωPBE-D3(BJ)": -1.1, "CCSD(T)": 1.6, "ωB97M-V in C-PCM": -4.6}, "energy_without_thermal_terms_by_ωB97M-V_kJ_per_mol": -79.5, "centre": "Si2", "centre's_charge": 1.51, "centre's_neighbours": [{"atoms": "Si2–N4", "group": "NH(Si), which leaves", "length_ang": 1.703, "bond_order": 0.84, "charge": -1.18, "hydrogen_bonds_accepted": 0}, {"atoms": "Si2–N1", "group": "NH₂", "length_ang": 1.723, "bond_order": 0.81, "charge": -1.01, "hydrogen_bonds_accepted": 1, "angle_from_the_leaving_atom": 118}, {"atoms": "Si2–N3", "group": "NH₃", "length_ang": 1.869, "bond_order": 0.56, "charge": -0.78, "hydrogen_bonds_accepted": 0, "angle_from_the_leaving_atom": 100}, {"atoms": "Si2–O8", "group": "OH₂", "length_ang": 2.63, "bond_order": 0.11, "charge": -0.77, "hydrogen_bonds_accepted": 0, "angle_from_the_leaving_atom": 85}, {"atoms": "Si2–H12", "group": "H", "length_ang": 1.466, "bond_order": 0.88, "charge": -0.16, "angle_from_the_leaving_atom": 112}]}, {"point": "intermediate 1", "what": "an adduct", "molecules": "Si₂H₁₂N₃O⁺ + 3 H₂O", "free_energy_at_25_C_kJ_per_mol": {"ωB97M-V": -24.0, "PBE0-D3(BJ)": -25.8, "r²SCAN-D4": -27.6, "LC-ωPBE-D3(BJ)": -26.6, "CCSD(T)": -23.2, "ωB97M-V in C-PCM": -28.2}, "energy_without_thermal_terms_by_ωB97M-V_kJ_per_mol": -102.4, "centre": "Si2", "centre's_charge": 1.5, "centre's_neighbours": [{"atoms": "Si2–N4", "group": "NH(Si), which leaves", "length_ang": 1.728, "bond_order": 0.78, "charge": -1.19, "hydrogen_bonds_accepted": 0}, {"atoms": "Si2–N1", "group": "NH₂", "length_ang": 1.742, "bond_order": 0.77, "charge": -1.01, "hydrogen_bonds_accepted": 1, "angle_from_the_leaving_atom": 120}, {"atoms": "Si2–N3", "group": "NH₃", "length_ang": 1.987, "bond_order": 0.45, "charge": -0.77, "hydrogen_bonds_accepted": 0, "angle_from_the_leaving_atom": 92}, {"atoms": "Si2–O8", "group": "OH₂", "length_ang": 1.896, "bond_order": 0.41, "charge": -0.71, "hydrogen_bonds_accepted": 0, "angle_from_the_leaving_atom": 90}, {"atoms": "Si2–H12", "group": "H", "length_ang": 1.478, "bond_order": 0.83, "charge": -0.22, "angle_from_the_leaving_atom": 119}], "imaginary_modes_counted_as_real_per_cm": ["90i"]}, {"point": "saddle 2", "what": "Between the two ends of its descents, H22 moves from O8 to O7.", "unstable_mode_per_cm": "566i", "that_mode_mostly_changes": ["O8–H22", "O7–H22"], "free_energy_at_25_C_kJ_per_mol": {"ωB97M-V": -17.3, "PBE0-D3(BJ)": -23.8, "r²SCAN-D4": -27.7, "LC-ωPBE-D3(BJ)": -22.4, "CCSD(T)": -13.7, "ωB97M-V in C-PCM": -19.9}, "energy_without_thermal_terms_by_ωB97M-V_kJ_per_mol": -89.8, "note": "By ωB97M-V, with the thermal terms, it lies under a neighbouring minimum, and so is no barrier from that side.", "centre": "Si2", "centre's_charge": 1.51, "centre's_neighbours": [{"atoms": "Si2–N4", "group": "NH(Si), which leaves", "length_ang": 1.733, "bond_order": 0.77, "charge": -1.18, "hydrogen_bonds_accepted": 0}, {"atoms": "Si2–N1", "group": "NH₂", "length_ang": 1.748, "bond_order": 0.76, "charge": -1.01, "hydrogen_bonds_accepted": 1, "angle_from_the_leaving_atom": 120}, {"atoms": "Si2–N3", "group": "NH₃", "length_ang": 2.022, "bond_order": 0.42, "charge": -0.77, "hydrogen_bonds_accepted": 0, "angle_from_the_leaving_atom": 90}, {"atoms": "Si2–O8", "group": "OH", "length_ang": 1.838, "bond_order": 0.47, "charge": -0.78, "hydrogen_bonds_accepted": 1, "angle_from_the_leaving_atom": 91}, {"atoms": "Si2–H12", "group": "H", "length_ang": 1.483, "bond_order": 0.83, "charge": -0.23, "angle_from_the_leaving_atom": 120}], "other_changing_bonds": [{"atoms": "O7–H22", "length_ang": 1.192, "bond_order": 0.44}, {"atoms": "O8–H22", "length_ang": 1.226, "bond_order": 0.4}]}, {"point": "intermediate 2", "what": "an adduct", "molecules": "Si₂H₁₁N₃O + H₃O⁺ + 2 H₂O", "free_energy_at_25_C_kJ_per_mol": {"ωB97M-V": 4.7, "PBE0-D3(BJ)": -6.2, "r²SCAN-D4": -10.4, "LC-ωPBE-D3(BJ)": -0.4, "CCSD(T)": 8.2, "ωB97M-V in C-PCM": 2.6}, "energy_without_thermal_terms_by_ωB97M-V_kJ_per_mol": -86.1, "centre": "Si2", "centre's_charge": 1.51, "centre's_neighbours": [{"atoms": "Si2–N4", "group": "NH(Si), which leaves", "length_ang": 1.777, "bond_order": 0.7, "charge": -1.14, "hydrogen_bonds_accepted": 1}, {"atoms": "Si2–N1", "group": "NH₂", "length_ang": 1.755, "bond_order": 0.76, "charge": -0.99, "hydrogen_bonds_accepted": 1, "angle_from_the_leaving_atom": 120}, {"atoms": "Si2–N3", "group": "NH₃", "length_ang": 2.076, "bond_order": 0.39, "charge": -0.77, "hydrogen_bonds_accepted": 0, "angle_from_the_leaving_atom": 88}, {"atoms": "Si2–O8", "group": "OH", "length_ang": 1.758, "bond_order": 0.56, "charge": -0.88, "hydrogen_bonds_accepted": 1, "angle_from_the_leaving_atom": 90}, {"atoms": "Si2–H12", "group": "H", "length_ang": 1.485, "bond_order": 0.83, "charge": -0.23, "angle_from_the_leaving_atom": 119}]}, {"point": "saddle 3", "what": "Between the two ends of its descents, H15 moves from O6 to N1 and H27 moves from O9 to O6.", "unstable_mode_per_cm": "379i", "that_mode_mostly_changes": ["O6–H27", "O9–H27"], "free_energy_at_25_C_kJ_per_mol": {"ωB97M-V": -7.8, "PBE0-D3(BJ)": -19.1, "r²SCAN-D4": -24.5, "LC-ωPBE-D3(BJ)": -14.8, "CCSD(T)": -1.8, "ωB97M-V in C-PCM": -11.2}, "energy_without_thermal_terms_by_ωB97M-V_kJ_per_mol": -83.9, "note": "By ωB97M-V, with the thermal terms, it lies under a neighbouring minimum, and so is no barrier from that side.", "centre": "Si2", "centre's_charge": 1.52, "centre's_neighbours": [{"atoms": "Si2–N4", "group": "NH(Si), which leaves", "length_ang": 1.738, "bond_order": 0.76, "charge": -1.18, "hydrogen_bonds_accepted": 0}, {"atoms": "Si2–N1", "group": "NH₂", "length_ang": 1.766, "bond_order": 0.72, "charge": -0.98, "hydrogen_bonds_accepted": 1, "angle_from_the_leaving_atom": 118}, {"atoms": "Si2–N3", "group": "NH₃", "length_ang": 2.081, "bond_order": 0.38, "charge": -0.77, "hydrogen_bonds_accepted": 0, "angle_from_the_leaving_atom": 88}, {"atoms": "Si2–O8", "group": "OH", "length_ang": 1.762, "bond_order": 0.56, "charge": -0.88, "hydrogen_bonds_accepted": 1, "angle_from_the_leaving_atom": 94}, {"atoms": "Si2–H12", "group": "H", "length_ang": 1.486, "bond_order": 0.83, "charge": -0.23, "angle_from_the_leaving_atom": 120}], "other_changing_bonds": [{"atoms": "N1–H15", "length_ang": 1.633, "bond_order": 0.19}, {"atoms": "O6–H15", "length_ang": 1.036, "bond_order": 0.65}, {"atoms": "O6–H27", "length_ang": 1.274, "bond_order": 0.36}, {"atoms": "O9–H27", "length_ang": 1.151, "bond_order": 0.48}]}, {"point": "intermediate 3", "what": "an adduct", "molecules": "Si₂H₁₂N₃O⁺ + 3 H₂O", "free_energy_at_25_C_kJ_per_mol": {"ωB97M-V": -69.8, "PBE0-D3(BJ)": -72.1, "r²SCAN-D4": -75.0, "LC-ωPBE-D3(BJ)": -73.2, "CCSD(T)": -71.3, "ωB97M-V in C-PCM": -73.5}, "energy_without_thermal_terms_by_ωB97M-V_kJ_per_mol": -156.9, "centre": "Si2", "centre's_charge": 1.53, "centre's_neighbours": [{"atoms": "Si2–N4", "group": "NH(Si), which leaves", "length_ang": 1.746, "bond_order": 0.75, "charge": -1.18, "hydrogen_bonds_accepted": 1}, {"atoms": "Si2–N1", "group": "NH₃", "length_ang": 1.984, "bond_order": 0.44, "charge": -0.76, "hydrogen_bonds_accepted": 0, "angle_from_the_leaving_atom": 92}, {"atoms": "Si2–N3", "group": "NH₃", "length_ang": 1.994, "bond_order": 0.44, "charge": -0.77, "hydrogen_bonds_accepted": 0, "angle_from_the_leaving_atom": 92}, {"atoms": "Si2–O7", "group": "OH", "length_ang": 1.65, "bond_order": 0.77, "charge": -0.93, "hydrogen_bonds_accepted": 0, "angle_from_the_leaving_atom": 120}, {"atoms": "Si2–H12", "group": "H", "length_ang": 1.48, "bond_order": 0.83, "charge": -0.22, "angle_from_the_leaving_atom": 120}]}, {"point": "saddle 4", "what": "Between the two ends of its descents, Si2–O6 forms.", "unstable_mode_per_cm": "101i", "that_mode_mostly_changes": ["Si2–O6"], "free_energy_at_25_C_kJ_per_mol": {"ωB97M-V": -31.1, "PBE0-D3(BJ)": -28.8, "r²SCAN-D4": -33.7, "LC-ωPBE-D3(BJ)": -32.6, "CCSD(T)": -27.7, "ωB97M-V in C-PCM": -32.1}, "energy_without_thermal_terms_by_ωB97M-V_kJ_per_mol": -117.0, "centre": "Si2", "centre's_charge": 1.52, "centre's_neighbours": [{"atoms": "Si2–N4", "group": "NH(Si), which leaves", "length_ang": 1.769, "bond_order": 0.7, "charge": -1.17, "hydrogen_bonds_accepted": 1}, {"atoms": "Si2–N1", "group": "NH₃", "length_ang": 1.987, "bond_order": 0.43, "charge": -0.76, "hydrogen_bonds_accepted": 0, "angle_from_the_leaving_atom": 91}, {"atoms": "Si2–N3", "group": "NH₃", "length_ang": 1.991, "bond_order": 0.43, "charge": -0.75, "hydrogen_bonds_accepted": 0, "angle_from_the_leaving_atom": 91}, {"atoms": "Si2–O6", "group": "OH₂", "length_ang": 2.538, "bond_order": 0.14, "charge": -0.77, "hydrogen_bonds_accepted": 0, "angle_from_the_leaving_atom": 78}, {"atoms": "Si2–O8", "group": "OH", "length_ang": 1.679, "bond_order": 0.69, "charge": -0.92, "hydrogen_bonds_accepted": 0, "angle_from_the_leaving_atom": 101}, {"atoms": "Si2–H12", "group": "H", "length_ang": 1.478, "bond_order": 0.83, "charge": -0.21, "angle_from_the_leaving_atom": 150}]}, {"point": "intermediate 4", "what": "an adduct", "molecules": "Si₂H₁₄N₃O₂⁺ + 2 H₂O", "free_energy_at_25_C_kJ_per_mol": {"ωB97M-V": -36.8, "PBE0-D3(BJ)": -35.5, "r²SCAN-D4": -41.4, "LC-ωPBE-D3(BJ)": -40.5, "CCSD(T)": -32.9, "ωB97M-V in C-PCM": -37.7}, "energy_without_thermal_terms_by_ωB97M-V_kJ_per_mol": -128.2, "centre": "Si2", "centre's_charge": 1.5, "centre's_neighbours": [{"atoms": "Si2–N4", "group": "NH(Si), which leaves", "length_ang": 1.799, "bond_order": 0.64, "charge": -1.16, "hydrogen_bonds_accepted": 1}, {"atoms": "Si2–N1", "group": "NH₃", "length_ang": 1.997, "bond_order": 0.43, "charge": -0.75, "hydrogen_bonds_accepted": 0, "angle_from_the_leaving_atom": 91}, {"atoms": "Si2–N3", "group": "NH₃", "length_ang": 1.989, "bond_order": 0.43, "charge": -0.75, "hydrogen_bonds_accepted": 0, "angle_from_the_leaving_atom": 92}, {"atoms": "Si2–O6", "group": "OH₂", "length_ang": 2.021, "bond_order": 0.34, "charge": -0.71, "hydrogen_bonds_accepted": 0, "angle_from_the_leaving_atom": 86}, {"atoms": "Si2–O8", "group": "OH", "length_ang": 1.714, "bond_order": 0.62, "charge": -0.93, "hydrogen_bonds_accepted": 0, "angle_from_the_leaving_atom": 93}, {"atoms": "Si2–H12", "group": "H", "length_ang": 1.498, "bond_order": 0.8, "charge": -0.26, "angle_from_the_leaving_atom": 169}]}, {"point": "saddle 5", "what": "Between the two ends of its descents, H20 moves from O9 to N4, H21 moves from O7 to O9 and H23 moves from O6 to O7.", "unstable_mode_per_cm": "751i", "that_mode_mostly_changes": ["O7–H21", "O9–H21"], "free_energy_at_25_C_kJ_per_mol": {"ωB97M-V": -10.8, "PBE0-D3(BJ)": -18.8, "r²SCAN-D4": -29.8, "LC-ωPBE-D3(BJ)": -19.7, "CCSD(T)": -3.2, "ωB97M-V in C-PCM": -8.6}, "energy_without_thermal_terms_by_ωB97M-V_kJ_per_mol": -95.8, "centre": "Si2", "centre's_charge": 1.5, "centre's_neighbours": [{"atoms": "Si2–N4", "group": "NH(Si), which leaves", "length_ang": 1.849, "bond_order": 0.57, "charge": -1.12, "hydrogen_bonds_accepted": 1}, {"atoms": "Si2–N1", "group": "NH₃", "length_ang": 2.011, "bond_order": 0.41, "charge": -0.75, "hydrogen_bonds_accepted": 0, "angle_from_the_leaving_atom": 91}, {"atoms": "Si2–N3", "group": "NH₃", "length_ang": 2.004, "bond_order": 0.42, "charge": -0.75, "hydrogen_bonds_accepted": 0, "angle_from_the_leaving_atom": 92}, {"atoms": "Si2–O6", "group": "OH", "length_ang": 1.806, "bond_order": 0.52, "charge": -0.87, "hydrogen_bonds_accepted": 1, "angle_from_the_leaving_atom": 88}, {"atoms": "Si2–O8", "group": "OH", "length_ang": 1.751, "bond_order": 0.58, "charge": -0.94, "hydrogen_bonds_accepted": 0, "angle_from_the_leaving_atom": 89}, {"atoms": "Si2–H12", "group": "H", "length_ang": 1.518, "bond_order": 0.78, "charge": -0.29, "angle_from_the_leaving_atom": 178}], "other_changing_bonds": [{"atoms": "N4–H20", "length_ang": 1.589, "bond_order": 0.21}, {"atoms": "O6–H23", "length_ang": 1.495, "bond_order": 0.21}, {"atoms": "O7–H21", "length_ang": 1.216, "bond_order": 0.41}, {"atoms": "O7–H23", "length_ang": 1.042, "bond_order": 0.63}, {"atoms": "O9–H20", "length_ang": 1.056, "bond_order": 0.62}, {"atoms": "O9–H21", "length_ang": 1.205, "bond_order": 0.42}]}, {"point": "intermediate 5", "what": "an adduct", "molecules": "Si₂H₁₄N₃O₂⁺ + 2 H₂O", "free_energy_at_25_C_kJ_per_mol": {"ωB97M-V": -84.2, "PBE0-D3(BJ)": -82.9, "r²SCAN-D4": -87.4, "LC-ωPBE-D3(BJ)": -89.8, "CCSD(T)": -83.5, "ωB97M-V in C-PCM": -89.7}, "energy_without_thermal_terms_by_ωB97M-V_kJ_per_mol": -175.6, "centre": "Si2", "centre's_charge": 1.53, "centre's_neighbours": [{"atoms": "Si2–N4", "group": "NH₂(Si), which leaves", "length_ang": 2.006, "bond_order": 0.42, "charge": -0.94, "hydrogen_bonds_accepted": 0}, {"atoms": "Si2–N1", "group": "NH₃", "length_ang": 1.995, "bond_order": 0.44, "charge": -0.75, "hydrogen_bonds_accepted": 0, "angle_from_the_leaving_atom": 89}, {"atoms": "Si2–N3", "group": "NH₃", "length_ang": 1.987, "bond_order": 0.43, "charge": -0.76, "hydrogen_bonds_accepted": 0, "angle_from_the_leaving_atom": 174}, {"atoms": "Si2–O7", "group": "OH", "length_ang": 1.731, "bond_order": 0.61, "charge": -0.95, "hydrogen_bonds_accepted": 0, "angle_from_the_leaving_atom": 92}, {"atoms": "Si2–O9", "group": "OH", "length_ang": 1.733, "bond_order": 0.58, "charge": -0.9, "hydrogen_bonds_accepted": 1, "angle_from_the_leaving_atom": 91}, {"atoms": "Si2–H12", "group": "H", "length_ang": 1.507, "bond_order": 0.76, "charge": -0.28, "angle_from_the_leaving_atom": 89}]}, {"point": "saddle 6", "what": "Between the two ends of its descents, Si2–N4 breaks.", "unstable_mode_per_cm": "68i", "that_mode_mostly_changes": ["Si2–N4"], "free_energy_at_25_C_kJ_per_mol": {"ωB97M-V": -68.8, "PBE0-D3(BJ)": -65.3, "r²SCAN-D4": -71.0, "LC-ωPBE-D3(BJ)": -69.7, "CCSD(T)": -67.0, "ωB97M-V in C-PCM": -75.7}, "energy_without_thermal_terms_by_ωB97M-V_kJ_per_mol": -153.4, "centre": "Si2", "centre's_charge": 1.56, "centre's_neighbours": [{"atoms": "Si2–N4", "group": "NH₂(Si), which leaves", "length_ang": 2.687, "bond_order": 0.13, "charge": -1.0, "hydrogen_bonds_accepted": 0}, {"atoms": "Si2–N1", "group": "NH₃", "length_ang": 1.963, "bond_order": 0.46, "charge": -0.77, "hydrogen_bonds_accepted": 0, "angle_from_the_leaving_atom": 85}, {"atoms": "Si2–N3", "group": "NH₃", "length_ang": 1.965, "bond_order": 0.44, "charge": -0.76, "hydrogen_bonds_accepted": 0, "angle_from_the_leaving_atom": 85}, {"atoms": "Si2–O6", "group": "OH", "length_ang": 1.69, "bond_order": 0.66, "charge": -0.89, "hydrogen_bonds_accepted": 1, "angle_from_the_leaving_atom": 172}, {"atoms": "Si2–O8", "group": "OH", "length_ang": 1.68, "bond_order": 0.7, "charge": -0.9, "hydrogen_bonds_accepted": 0, "angle_from_the_leaving_atom": 82}, {"atoms": "Si2–H12", "group": "H", "length_ang": 1.474, "bond_order": 0.82, "charge": -0.22, "angle_from_the_leaving_atom": 71}]}, {"point": "the products' complex", "molecules": "SiH₉N₂O₂⁺ + SiH₅N + 2 H₂O", "free_energy_at_25_C_kJ_per_mol": {"ωB97M-V": -106.8, "PBE0-D3(BJ)": -108.4, "r²SCAN-D4": -114.7, "LC-ωPBE-D3(BJ)": -107.4, "CCSD(T)": -109.1, "ωB97M-V in C-PCM": -114.8}, "energy_without_thermal_terms_by_ωB97M-V_kJ_per_mol": -189.6, "centre": "Si2", "centre's_charge": 1.59, "centre's_neighbours": [{"atoms": "Si2–N4", "group": "NH₂(Si), which leaves", "length_ang": 3.939, "bond_order": 0, "charge": -1.01, "hydrogen_bonds_accepted": 1}, {"atoms": "Si2–N1", "group": "NH₃", "length_ang": 1.986, "bond_order": 0.43, "charge": -0.77, "hydrogen_bonds_accepted": 0}, {"atoms": "Si2–N3", "group": "NH₃", "length_ang": 1.956, "bond_order": 0.46, "charge": -0.77, "hydrogen_bonds_accepted": 0}, {"atoms": "Si2–O6", "group": "OH", "length_ang": 1.64, "bond_order": 0.78, "charge": -0.94, "hydrogen_bonds_accepted": 0}, {"atoms": "Si2–O8", "group": "OH", "length_ang": 1.674, "bond_order": 0.7, "charge": -0.88, "hydrogen_bonds_accepted": 1}, {"atoms": "Si2–H12", "group": "H", "length_ang": 1.478, "bond_order": 0.82, "charge": -0.23}], "imaginary_modes_counted_as_real_per_cm": ["12i"]}], "another_path": {"mechanism": "associative: the centre takes a new group, and the bond breaks afterwards", "points": ["the reactants' complex", "saddle 1", "intermediate 1", "saddle 2", "intermediate 2", "saddle 3", "intermediate 3", {"point": "saddle 7", "what": "Between the two ends of its descents, H15 moves from O8 to N4, H21 moves from O9 to O8 and H26 moves from O7 to O9.", "unstable_mode_per_cm": "616i", "that_mode_mostly_changes": ["N4–H15", "O8–H15"], "free_energy_at_25_C_kJ_per_mol": {"ωB97M-V": 8.1, "PBE0-D3(BJ)": -7.8, "r²SCAN-D4": -14.6, "LC-ωPBE-D3(BJ)": -3.0, "CCSD(T)": 11.3, "ωB97M-V in C-PCM": 17.2}, "energy_without_thermal_terms_by_ωB97M-V_kJ_per_mol": -66.1, "centre": "Si2", "centre's_charge": 1.5, "centre's_neighbours": [{"atoms": "Si2–N4", "group": "NH(Si), which leaves", "length_ang": 1.811, "bond_order": 0.63, "charge": -1.1, "hydrogen_bonds_accepted": 1}, {"atoms": "Si2–N1", "group": "NH₃", "length_ang": 2.026, "bond_order": 0.41, "charge": -0.76, "hydrogen_bonds_accepted": 0, "angle_from_the_leaving_atom": 90}, {"atoms": "Si2–N3", "group": "NH₃", "length_ang": 2.014, "bond_order": 0.41, "charge": -0.76, "hydrogen_bonds_accepted": 0, "angle_from_the_leaving_atom": 91}, {"atoms": "Si2–O7", "group": "O", "length_ang": 1.595, "bond_order": 0.97, "charge": -1.06, "hydrogen_bonds_accepted": 2, "angle_from_the_leaving_atom": 117}, {"atoms": "Si2–H12", "group": "H", "length_ang": 1.482, "bond_order": 0.83, "charge": -0.22, "angle_from_the_leaving_atom": 115}], "other_changing_bonds": [{"atoms": "N4–H15", "length_ang": 1.407, "bond_order": 0.33}, {"atoms": "O7–H26", "length_ang": 1.54, "bond_order": 0.19}, {"atoms": "O8–H15", "length_ang": 1.141, "bond_order": 0.5}, {"atoms": "O8–H21", "length_ang": 1.049, "bond_order": 0.61}, {"atoms": "O9–H21", "length_ang": 1.482, "bond_order": 0.22}, {"atoms": "O9–H26", "length_ang": 1.028, "bond_order": 0.66}]}, {"point": "intermediate 6", "what": "an adduct", "molecules": "Si₂H₁₂N₃O⁺ + 3 H₂O", "free_energy_at_25_C_kJ_per_mol": {"ωB97M-V": -20.3, "PBE0-D3(BJ)": -25.4, "r²SCAN-D4": -29.5, "LC-ωPBE-D3(BJ)": -25.7, "CCSD(T)": -20.9, "ωB97M-V in C-PCM": -20.5}, "energy_without_thermal_terms_by_ωB97M-V_kJ_per_mol": -104.2, "centre": "Si2", "centre's_charge": 1.51, "centre's_neighbours": [{"atoms": "Si2–N4", "group": "NH₂(Si), which leaves", "length_ang": 2.037, "bond_order": 0.41, "charge": -0.94, "hydrogen_bonds_accepted": 0}, {"atoms": "Si2–N1", "group": "NH₃", "length_ang": 1.987, "bond_order": 0.44, "charge": -0.77, "hydrogen_bonds_accepted": 0, "angle_from_the_leaving_atom": 171}, {"atoms": "Si2–N3", "group": "NH₃", "length_ang": 1.871, "bond_order": 0.54, "charge": -0.79, "hydrogen_bonds_accepted": 0, "angle_from_the_leaving_atom": 87}, {"atoms": "Si2–O7", "group": "O", "length_ang": 1.582, "bond_order": 1.0, "charge": -1.05, "hydrogen_bonds_accepted": 2, "angle_from_the_leaving_atom": 93}, {"atoms": "Si2–H12", "group": "H", "length_ang": 1.476, "bond_order": 0.84, "charge": -0.2, "angle_from_the_leaving_atom": 87}], "imaginary_modes_counted_as_real_per_cm": ["26i"]}, {"point": "saddle 8", "what": "Between the two ends of its descents, Si2–N4 breaks.", "unstable_mode_per_cm": "37i", "that_mode_mostly_changes": ["Si2–N4"], "free_energy_at_25_C_kJ_per_mol": {"ωB97M-V": -3.2, "PBE0-D3(BJ)": -6.7, "r²SCAN-D4": -11.7, "LC-ωPBE-D3(BJ)": -3.2, "CCSD(T)": -0.8, "ωB97M-V in C-PCM": -3.9}, "energy_without_thermal_terms_by_ωB97M-V_kJ_per_mol": -82.6, "centre": "Si2", "centre's_charge": 1.53, "centre's_neighbours": [{"atoms": "Si2–N4", "group": "NH₂(Si), which leaves", "length_ang": 2.646, "bond_order": 0.14, "charge": -1.0, "hydrogen_bonds_accepted": 0}, {"atoms": "Si2–N1", "group": "NH₃", "length_ang": 1.881, "bond_order": 0.52, "charge": -0.79, "hydrogen_bonds_accepted": 0, "angle_from_the_leaving_atom": 170}, {"atoms": "Si2–N3", "group": "NH₃", "length_ang": 1.852, "bond_order": 0.56, "charge": -0.8, "hydrogen_bonds_accepted": 0, "angle_from_the_leaving_atom": 77}, {"atoms": "Si2–O7", "group": "O", "length_ang": 1.561, "bond_order": 1.12, "charge": -1.1, "hydrogen_bonds_accepted": 1, "angle_from_the_leaving_atom": 85}, {"atoms": "Si2–H12", "group": "H", "length_ang": 1.467, "bond_order": 0.86, "charge": -0.18, "angle_from_the_leaving_atom": 78}], "other_imaginary_modes_counted_as_real_per_cm": ["8i"]}, "the products' complex"]}, "net_reaction": {"about": "That bond's reaction with the neutral reagent, between separate molecules in the continuum with no explicit water, each at 1 mol/L but for water, which is pure. Against eight measured equilibria, ωB97M-V's net reactions are 28 kJ/mol (109%) too favourable for the four in which HF replaces a borate's OH, and 6 (47%) off on average for the rest.", "smiles": "N[SiH](N)N[SiH3] + O >> N[SiH3] + N[SiH](N)O", "free_energy_at_25_C_kJ_per_mol": {"ωB97M-V": -40.8, "PBE0-D3(BJ)": -37.3, "r²SCAN-D4": -42.8, "LC-ωPBE-D3(BJ)": -36.9, "CCSD(T)": -38.9, "ωB97M-V in C-PCM": -44.4}, "energy_without_thermal_terms_by_ωB97M-V_kJ_per_mol": -25.8}, "other_saddles_or_held_points": {"about": "These are the structures' own B3LYP-D4 energies, with no thermal terms, above the reactants' complex. None is on the paths above.", "list": [{"between": ["the products' complex", "an adduct"], "is_a_saddle": false, "energy_kJ_per_mol": -8.7, "changing_bonds_ang": ["Si–N 3.42"]}, {"between": ["intermediate 2", "an adduct"], "is_a_saddle": true, "energy_kJ_per_mol": 12.0, "changing_bonds_ang": ["N–H 1.35", "O–H 1.19"]}, {"between": ["intermediate 3", "intermediate 1"], "is_a_saddle": true, "energy_kJ_per_mol": 13.1, "changing_bonds_ang": ["O–H 1.05", "O–H 1.12", "O–H 1.47", "O–H 1.33"]}]}, "starts_in_the_search": 10582, "doubts": ["Some of these results are doubtful; see the notes after them."], "series": ["Si–NHSiH₃, with NH₂ or H on the centre, in which what changes is the number of H groups on the centre", "SiH(NH₂)₂–NHSiH₃ with each etchant"], "structures_ang": {"the separate cluster": ["N -0.659 -1.493 -0.637", "Si -0.789 0.217 -0.692", "N -2.111 0.606 0.335", "N 0.803 0.772 -0.296", "Si 1.946 0.053 0.782", "H -1.496 -2.073 -0.642", "H 0.117 -1.971 -1.088", "H -1.130 0.868 -1.985", "H -2.544 1.525 0.260", "H -2.123 0.285 1.303", "H 1.072 1.676 -0.686", "H 3.010 1.050 1.065", "H 1.311 -0.352 2.064", "H 2.592 -1.163 0.217"], "the reactants' complex": ["N -1.374 -0.220 -1.043", "Si -0.586 -1.729 -0.373", "N -0.092 -1.205 1.185", "N 0.760 -2.194 -1.294", "Si 2.420 -1.657 -1.306", "O -1.029 2.614 2.114", "O 0.569 1.798 -1.495", "O -2.927 1.039 0.918", "O 1.196 1.324 1.126", "H -2.025 0.225 -0.341", "H -0.667 0.518 -1.291", "H -1.651 -2.743 -0.473", "H 0.954 1.708 -0.591", "H -0.824 -0.861 1.810", "H -3.269 0.438 1.598", "H 2.828 -1.307 0.073", "H 3.251 -2.768 -1.826", "H 2.625 -0.466 -2.171", "H 0.544 -2.877 -2.026", "H 1.273 1.517 -2.099", "H 0.865 0.390 1.182", "H -0.173 2.241 1.795", "H 0.511 -1.843 1.707", "H 2.068 1.331 1.551", "H -2.270 1.615 1.387", "H -1.054 3.520 1.772", "H -1.922 -0.406 -1.892"], "saddle 1": ["N -0.249 -1.752 0.580", "Si -1.072 -0.679 -0.487", "N -0.532 -1.486 -2.083", "N -0.441 0.887 -0.708", "Si -1.189 2.433 -0.481", "O 2.230 -0.478 0.914", "O 0.735 1.131 2.710", "O -1.739 0.184 1.906", "O 2.285 -0.947 -1.893", "H -0.589 -1.792 1.540", "H 2.420 -0.708 -0.949", "H -2.536 -0.709 -0.564", "H -0.949 -1.033 -2.905", "H 0.506 -1.384 -2.173", "H 2.880 -1.018 1.390", "H -0.741 3.116 0.761", "H -0.858 3.320 -1.625", "H -2.655 2.230 -0.414", "H 0.828 2.067 2.478", "H -2.448 0.827 2.054", "H 1.407 -1.037 0.860", "H -0.916 0.600 2.263", "H 1.340 0.657 2.095", "H -0.065 -2.700 0.246", "H 0.548 0.918 -0.971", "H -0.753 -2.488 -2.151", "H 2.554 -0.161 -2.392"], "intermediate 1": ["N 0.390 -1.717 0.161", "Si -0.544 -0.547 -0.729", "N -0.414 -1.659 -2.370", "N 0.235 0.782 -1.512", "Si 0.224 2.467 -1.110", "O -2.927 0.167 2.275", "O 1.301 0.877 2.380", "O -0.760 0.516 0.827", "O 2.901 -0.521 0.666", "H 0.194 -1.807 1.158", "H 3.486 -1.175 1.078", "H -2.017 -0.659 -0.793", "H -0.892 -1.211 -3.158", "H 0.546 -1.850 -2.681", "H -3.100 -0.772 2.452", "H -1.148 2.996 -0.898", "H 1.021 2.798 0.098", "H 0.827 3.181 -2.265", "H 1.540 1.817 2.401", "H -1.595 0.375 1.371", "H -3.728 0.485 1.826", "H 0.018 0.673 1.462", "H 2.006 0.439 1.837", "H 0.534 -2.645 -0.234", "H 0.682 0.588 -2.407", "H -0.865 -2.572 -2.242", "H 2.084 -1.026 0.405"], "saddle 2": ["N 0.661 -2.058 0.053", "Si -0.699 -1.273 -0.715", "N -0.326 -2.324 -2.402", "N -0.456 0.203 -1.588", "Si -0.882 1.814 -1.125", "O 0.217 3.097 2.833", "O 0.591 0.506 2.322", "O -1.099 -0.332 0.812", "O 2.565 -0.074 0.641", "H 0.574 -2.235 1.054", "H 1.973 -0.795 0.286", "H -2.039 -1.909 -0.703", "H -0.989 -2.078 -3.143", "H 0.614 -2.187 -2.792", "H -0.189 3.510 2.054", "H -2.307 1.949 -0.727", "H -0.058 2.363 -0.019", "H -0.654 2.670 -2.319", "H 0.452 1.479 2.509", "H -1.899 -0.608 1.284", "H -0.418 3.249 3.552", "H -0.270 0.106 1.602", "H 1.426 0.417 1.773", "H 1.091 -2.868 -0.389", "H -0.079 0.137 -2.532", "H -0.432 -3.332 -2.243", "H 2.634 0.573 -0.078"], "intermediate 2": ["N 0.065 -1.907 0.402", "Si -0.972 -0.735 -0.392", "N -0.299 -1.556 -2.176", "N -0.296 0.820 -0.924", "Si -1.263 2.280 -0.765", "O 2.711 -1.116 0.656", "O 0.258 1.048 2.787", "O -1.540 0.027 1.086", "O 1.793 1.245 0.764", "H -0.143 -2.060 1.389", "H 2.298 0.340 0.730", "H -2.318 -1.129 -0.880", "H -0.735 -1.092 -2.980", "H 0.715 -1.506 -2.321", "H 3.202 -1.317 -0.156", "H -2.713 2.023 -0.941", "H -1.047 2.936 0.545", "H -0.811 3.205 -1.835", "H -0.062 1.892 3.141", "H -2.285 -0.422 1.510", "H 1.781 -1.472 0.512", "H -0.492 0.681 2.235", "H 1.273 1.245 1.659", "H 0.203 -2.813 -0.045", "H 0.188 0.801 -1.823", "H -0.556 -2.546 -2.247", "H 1.044 1.129 0.069"], "saddle 3": ["N 0.264 -1.717 0.228", "Si -1.125 -0.949 -0.547", "N -0.674 -2.084 -2.232", "N -0.840 0.470 -1.508", "Si -0.930 2.104 -0.951", "O 2.387 -0.126 -0.047", "O -0.030 0.926 2.870", "O -1.515 -0.030 0.905", "O 2.314 1.269 1.935", "H 0.193 -1.784 1.244", "H 2.957 0.938 2.585", "H -2.436 -1.647 -0.613", "H -1.324 -1.868 -2.994", "H 0.272 -1.949 -2.604", "H 1.558 -0.744 0.020", "H -2.275 2.487 -0.450", "H 0.054 2.442 0.109", "H -0.625 2.967 -2.126", "H -0.431 1.768 3.136", "H -2.460 0.095 1.069", "H 2.251 0.424 -0.836", "H -0.606 0.577 2.125", "H 1.371 1.148 2.342", "H 0.587 -2.616 -0.129", "H -0.530 0.369 -2.473", "H -0.778 -3.086 -2.044", "H 2.371 0.617 0.988"], "intermediate 3": ["N 0.141 -2.001 -2.302", "Si 0.752 -0.864 -0.795", "N 1.507 0.269 0.662", "N -0.534 -1.448 0.232", "Si -0.542 -1.793 1.946", "O 0.720 3.035 -1.016", "O 0.504 0.437 -1.778", "O -2.443 0.809 0.294", "O -0.481 2.389 1.345", "H 0.200 -3.003 -2.088", "H -0.822 -1.815 -2.605", "H 2.046 -1.580 -0.836", "H 2.286 0.813 0.276", "H 0.857 0.960 1.074", "H -1.846 0.039 0.162", "H -1.677 -2.706 2.209", "H 0.728 -2.430 2.382", "H -0.707 -0.547 2.734", "H -1.178 -2.078 -0.251", "H 0.638 1.369 -1.469", "H -1.283 1.903 1.027", "H 1.627 3.341 -0.866", "H 1.920 -0.270 1.431", "H -0.774 2.955 2.074", "H -2.689 1.091 -0.601", "H 0.315 2.970 -0.117", "H 0.735 -1.844 -3.123"], "saddle 4": ["N -1.749 -1.137 -1.727", "Si -1.155 -0.422 0.030", "N -0.382 -0.001 1.816", "N -0.042 0.705 -0.757", "Si -0.481 2.349 -1.129", "O 0.835 -1.922 -0.450", "O 2.908 -1.345 1.240", "O -2.516 0.542 0.233", "O 2.402 1.274 0.690", "H -1.019 -1.704 -2.170", "H -2.567 -1.746 -1.618", "H -1.454 -1.759 0.585", "H 0.521 -0.469 1.946", "H -0.220 0.998 1.976", "H 0.506 0.272 -1.503", "H 0.682 2.969 -1.814", "H -1.662 2.486 -2.023", "H -0.758 3.088 0.126", "H 0.553 -2.832 -0.273", "H 1.574 1.086 0.180", "H 2.820 -0.364 1.131", "H 2.717 -1.516 2.174", "H 1.589 -1.768 0.175", "H -2.008 -0.407 -2.399", "H -3.120 0.315 0.953", "H -0.992 -0.330 2.571", "H 3.021 1.638 0.039"], "intermediate 4": ["N -1.633 -1.063 -1.788", "Si -1.081 -0.441 0.028", "N -0.446 -0.066 1.875", "N 0.145 0.666 -0.683", "Si -0.231 2.249 -1.288", "O 0.351 -1.860 -0.108", "O 2.739 -1.445 0.860", "O -2.287 0.776 0.104", "O 2.346 1.225 1.057", "H -0.894 -1.581 -2.273", "H -2.446 -1.685 -1.740", "H -1.888 -1.570 0.592", "H -0.313 0.937 2.035", "H -1.134 -0.386 2.564", "H 0.816 0.186 -1.286", "H 0.999 2.763 -1.950", "H -1.322 2.293 -2.301", "H -0.584 3.177 -0.187", "H 0.051 -2.719 0.232", "H 1.560 1.111 0.459", "H 2.730 -0.464 1.015", "H 2.843 -1.846 1.737", "H 1.283 -1.711 0.267", "H -1.897 -0.282 -2.396", "H -3.119 0.497 0.510", "H 0.441 -0.520 2.114", "H 2.975 1.760 0.549"], "saddle 5": ["N -1.513 -1.110 -1.790", "Si -1.013 -0.532 0.071", "N -0.546 -0.021 1.951", "N 0.206 0.677 -0.614", "Si -0.269 2.234 -1.237", "O 0.302 -1.770 0.060", "O 2.581 -1.373 1.090", "O -2.236 0.721 0.052", "O 2.253 1.012 1.013", "H -0.706 -1.408 -2.346", "H -2.161 -1.902 -1.766", "H -1.974 -1.570 0.621", "H 0.300 -0.476 2.305", "H -0.415 0.988 2.064", "H 0.825 0.205 -1.280", "H 0.939 2.824 -1.881", "H -1.332 2.207 -2.277", "H -0.679 3.145 -0.144", "H -0.039 -2.639 0.315", "H 1.414 0.975 0.375", "H 2.535 -0.158 1.075", "H 3.284 -1.677 0.492", "H 1.669 -1.614 0.644", "H -1.982 -0.363 -2.311", "H -3.087 0.422 0.398", "H -1.308 -0.286 2.582", "H 2.953 1.489 0.536"], "intermediate 5": ["N 1.461 -0.268 -0.554", "Si 0.092 1.079 -0.012", "N 1.120 2.351 -1.140", "N -0.770 -0.317 1.143", "Si -0.209 -0.288 2.845", "O -0.991 -1.975 -2.402", "O -1.127 2.246 0.373", "O 0.005 -2.892 -0.041", "O -0.798 0.528 -1.394", "H 1.242 -1.228 -0.258", "H 2.377 -0.043 -0.155", "H 0.994 1.431 1.142", "H 1.168 2.084 -2.129", "H 0.670 3.271 -1.110", "H -0.643 -1.269 0.750", "H -0.988 -1.288 3.611", "H -0.439 1.066 3.386", "H 1.222 -0.649 2.840", "H -1.780 -0.137 1.089", "H -1.923 -2.144 -2.607", "H -0.429 -2.742 -0.918", "H -0.922 2.773 1.157", "H 2.084 2.490 -0.818", "H -1.648 0.980 -1.488", "H -0.387 -3.700 0.321", "H -0.963 -1.042 -2.061", "H 1.582 -0.315 -1.571"], "saddle 6": ["N -1.000 -1.011 0.662", "Si -0.166 0.538 -0.207", "N 0.853 1.868 -1.233", "N 1.435 -1.275 -1.377", "Si 0.938 -1.828 -2.957", "O -1.010 1.687 0.701", "O -0.823 1.822 3.415", "O -1.063 0.313 -1.610", "O -0.247 -0.864 3.498", "H -0.685 -1.908 0.280", "H -0.761 -1.021 1.673", "H 1.027 0.326 0.632", "H 1.391 2.474 -0.604", "H 0.255 2.478 -1.799", "H 2.329 -0.778 -1.355", "H 1.837 -2.863 -3.539", "H 0.928 -0.661 -3.868", "H -0.416 -2.417 -2.835", "H -1.834 2.030 0.325", "H -0.859 -1.297 4.112", "H -0.884 1.855 2.428", "H -0.441 0.102 3.580", "H -0.088 2.410 3.644", "H -2.024 -1.015 0.602", "H -1.704 -0.410 -1.632", "H 1.528 1.444 -1.877", "H 1.485 -2.000 -0.658"], "the products' complex": ["N 1.026 -2.613 -1.961", "Si 1.011 -0.804 -1.142", "N 1.090 1.002 -0.393", "N -2.269 0.796 0.342", "Si -2.828 2.147 -0.607", "O -0.617 -0.944 -1.001", "O -0.058 1.330 2.339", "O 2.018 -1.297 0.102", "O 1.506 -0.857 2.809", "H 0.446 -2.614 -2.808", "H 0.647 -3.349 -1.354", "H 1.620 -0.290 -2.387", "H 2.064 1.316 -0.339", "H 0.689 1.126 0.556", "H -3.001 0.160 0.667", "H -3.669 3.121 0.140", "H -1.629 2.859 -1.115", "H -3.621 1.612 -1.739", "H -1.671 1.034 1.143", "H -1.187 -0.263 -0.530", "H 1.698 -1.048 1.863", "H 0.293 2.096 2.817", "H 0.485 0.559 2.638", "H 1.962 -2.917 -2.253", "H 2.362 -2.203 0.089", "H 0.612 1.672 -1.004", "H 1.019 -1.633 3.127"], "saddle 7": ["N 1.291 -0.621 1.502", "Si 0.734 -0.397 -0.433", "N 0.272 -0.424 -2.393", "N -0.961 -0.863 0.002", "Si -1.387 -2.549 0.370", "O 1.584 2.708 -2.501", "O 1.091 1.158 -0.430", "O -1.778 0.764 1.779", "O -0.105 2.592 1.325", "H 0.779 -0.018 2.154", "H 1.235 -1.576 1.872", "H 1.644 -1.531 -0.723", "H -0.033 -1.343 -2.731", "H -0.455 0.250 -2.657", "H -1.411 -0.014 1.029", "H -1.154 -3.417 -0.808", "H -0.536 -2.990 1.497", "H -2.817 -2.584 0.751", "H -1.600 -0.538 -0.736", "H 1.370 2.107 -1.725", "H -1.114 1.571 1.693", "H 0.722 2.990 -2.841", "H 1.102 -0.173 -2.941", "H 0.497 2.778 2.062", "H -1.687 0.400 2.677", "H 0.444 2.066 0.633", "H 2.275 -0.345 1.571"], "intermediate 6": ["N -0.666 -2.105 1.584", "Si 0.390 -0.661 0.718", "N 0.664 -1.784 -0.753", "N 1.706 0.619 -0.164", "Si 1.586 2.268 0.553", "O -1.659 1.341 -1.667", "O -0.814 0.361 0.621", "O 0.418 0.085 -2.851", "O -3.171 0.208 1.817", "H -0.973 -1.777 2.506", "H -0.144 -2.974 1.747", "H 1.396 -0.830 1.785", "H 0.561 -1.239 -1.644", "H 1.612 -2.187 -0.768", "H 2.663 0.252 -0.075", "H 1.352 2.112 2.003", "H 2.877 2.954 0.320", "H 0.492 2.985 -0.125", "H 1.532 0.678 -1.179", "H -1.557 2.304 -1.637", "H -0.393 0.590 -2.578", "H -1.344 1.015 -0.768", "H 0.016 -2.579 -0.816", "H -2.267 0.260 1.388", "H 0.299 -0.145 -3.785", "H -3.053 0.604 2.692", "H -1.522 -2.357 1.076"], "saddle 8": ["N -0.016 -0.987 2.309", "Si 0.530 0.185 0.942", "N 0.823 -1.156 -0.299", "N 1.608 1.498 -1.087", "Si 2.375 2.938 -0.460", "O -0.969 -0.778 -2.419", "O -0.721 1.087 0.699", "O -2.347 -2.229 1.228", "O -2.741 -0.086 -0.456", "H -0.275 -0.457 3.151", "H 0.693 -1.670 2.603", "H 1.815 0.613 1.505", "H 1.791 -1.163 -0.644", "H 0.634 -2.105 0.051", "H 2.215 0.932 -1.686", "H 3.640 2.517 0.186", "H 2.686 3.956 -1.500", "H 1.467 3.547 0.539", "H 0.736 1.659 -1.597", "H -1.743 -0.542 -1.851", "H -2.611 -1.526 0.586", "H -1.219 -1.604 -2.861", "H 0.202 -1.030 -1.145", "H -2.026 0.459 0.007", "H -2.142 -3.004 0.684", "H -3.535 0.467 -0.502", "H -0.870 -1.521 2.016"]}, "notes_on_the_results": {"doubts": ["Another path's highest level is nearly as low, and its barrier differs by over 10 kJ/mol. Which of the two is taken is uncertain."]}, "run_times": ["search by a learned potential (OrbMol-v2) plus a model of solvation (27 atoms): 708 s on 32 vCPUs (AMD EPYC).", "convergence of saddles, with the descents to their ends, by B3LYP-D4 in C-PCM water, in PySCF, 11 runs (27 atoms): 287 to 894 s each on 8 vCPUs (AMD EPYC, Intel Xeon).", "relaxation of the lowest candidates by B3LYP-D4 in C-PCM water, in PySCF, 9 runs (27 atoms): 109 to 480 s each on 8 vCPUs (AMD EPYC, Intel Xeon).", "vibrations by B3LYP-D4 in C-PCM water, in PySCF, 16 runs (27 atoms): 476 to 876 s each on 16 vCPUs (AMD EPYC, Intel Xeon).", "search by a learned potential (OrbMol-v2) plus a model of solvation, 2 runs (13 to 14 atoms): 139 to 310 s each on 16 vCPUs (AMD EPYC).", "relaxation of the lowest candidates by B3LYP-D4 in C-PCM water, in PySCF, 5 runs (3 to 14 atoms): 17 to 135 s each on 4 vCPUs (AMD EPYC).", "vibrations by B3LYP-D4 in C-PCM water, in PySCF, 5 runs (3 to 14 atoms): 7 to 225 s each on 4 vCPUs (AMD EPYC, Intel Xeon).", "search by a learned potential (OrbMol-v2) plus a model of solvation, 3 runs (3 to 10 atoms): 10 to 241 s each on 4 vCPUs (AMD EPYC).", "def2-TZVPD single points in PySCF, in four functionals in SMD water, and in ωB97M-V also in C-PCM and a vacuum, 21 runs (3 to 27 atoms): 18 to 750 s each on 4 vCPUs (AMD EPYC, Intel Xeon)."]}